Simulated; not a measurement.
{"formula": "RbLiRe2O8", "space_group": "C2/m", "property": "electric field gradients and quadrupole couplings", "method": {"name": "r²SCAN", "program": "dft", "known_error": "In our tests on 74 crystals, 83 quadrupole couplings of various elements lay typically 10% from the measured ones, and within 25% four times in five, though small ones can be far off."}, "notes": ["The gradients are for atoms at rest. Vzz is the tensor's principal value of largest size. A coupling is the size of eQVzz/h, for the isotope's tabulated quadrupole moment Q (Stone, IAEA, INDC(NDS)-0833, 2021). A site's number counts its element's sites in the structure's order. The gradients are calculated with harder PAW data than usual, which can change the gradients at elements other than Re by about a tenth.", "Spin–orbit coupling is left out, which can move the gradients at and beside Re. In our tests it moved some heavy elements' by next to nothing, and Bi's in Bi₂Se₃ by over half.", "The remaining notes are on the crystal's structure and ground state.", "The gap in r²SCAN is typically 20 to 30% too narrow, by our tests."], "values": {"sites": {"Rb": {"Vzz_1e21_V_per_m2": 5.57, "asymmetry": 0.58, "isotope": "87Rb", "quadrupole_coupling_size_MHz": 18.0, "highest_NQR_line_MHz": 9.48}, "Li": {"Vzz_1e21_V_per_m2": 0.27, "asymmetry": 0.24, "isotope": "7Li", "quadrupole_coupling_size_MHz": 0.266, "highest_NQR_line_MHz": 0.134}, "Re": {"Vzz_1e21_V_per_m2": 7.66, "asymmetry": 0.62, "Vzz_axis": "along b", "isotope": "187Re", "quadrupole_coupling_size_MHz": 359, "highest_NQR_line_MHz": 101}, "O1": {"Vzz_1e21_V_per_m2": 2.39, "asymmetry": 0.71, "isotope": "17O", "quadrupole_coupling_size_MHz": 1.48, "highest_NQR_line_MHz": 0.41}, "O2": {"Vzz_1e21_V_per_m2": 2.22, "asymmetry": 0.2, "isotope": "17O", "quadrupole_coupling_size_MHz": 1.37, "highest_NQR_line_MHz": 0.409}, "O3": {"Vzz_1e21_V_per_m2": 2.99, "asymmetry": 0.33, "isotope": "17O", "quadrupole_coupling_size_MHz": 1.85, "highest_NQR_line_MHz": 0.543}}}, "structure": {"cell": {"a": 11.44, "b": 5.557, "c": 7.331, "beta": 116.26}, "sites": [["Rb", "2a", 0, 0, 0], ["Li", "2d", 0, 0.5, 0.5], ["Re", "4i", 0.1947, 0, 0.6629], ["O", "4i", 0.1827, 0, 0.4196], ["O", "4i", 0.356, 0, 0.8392], ["O", "8j", 0.1157, 0.2495, 0.6975]], "relaxed_in": "r²SCAN", "starting_structure": "a calculated one from the Alexandria database"}, "ground_state": {"method": "r²SCAN", "program": "dft", "energy_above_hull_meV_per_atom": 48, "magnetic_order": "none"}, "notes_on_the_results": {"notes": ["By Löwdin's projections, Re's d orbitals hold 4.61 electrons, and dxy + dx²−y² − (dxz + dyz)/2 − dz² is +0.03, with z along the axis of Vzz. These counts move charge from anions to cations, so they compare only between sites with like neighbours, and to about 0.03 electron. A positive imbalance makes Vzz more positive, but uneven p orbitals, which aren't counted, often outweigh it."]}, "run_times": {"this_property": ["r²SCAN single point with electric field gradients (12 atoms, 200 k-points, 800 eV cutoff): 55 s on 4 vCPUs (Intel Xeon).", "r²SCAN single point (12 atoms, 200 k-points): 29 s on 4 vCPUs (Intel Xeon).", "Together these used 5.6 vCPU-minutes."]}}